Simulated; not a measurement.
{"formula": "Mn2VGe", "space_group": "Fm-3m", "property": "magnetic moments under pressure", "method": {"name": "r²SCAN, from cells of slightly less and more volume with the shape and atoms relaxed, at 0 K", "program": "dft", "known_error": "In our tests of r²SCAN on three strongly magnetic metals, the net moment's fall with pressure was within 12% of the measured one in two of them, but three times too small in YFe₂, and in 29 crystals whose d ln m/d ln V was 1 or more, another meta-GGA found no magnetic order in half, and typically differed by a factor of two in the rest."}, "notes": ["r²SCAN can give V, Cr or Mn moments that are too large, or that the real metal lacks, and may then make it far too soft. In one test, on ten metals in which a third or more of the atoms were of those elements and had at least 1 μB, three bulk moduli were 24 to 43% below the measured ones, and the rest within 18%.", "The remaining notes are on the crystal's structure and ground state.", "r²SCAN can give a metal moments that are too large, or that the real one lacks, and can choose the wrong order.", "r²SCAN's large moments on Mn made several metals' volumes over 5% too large in our tests."], "structure": {"cell": {"a": 6.057}, "sites": [["Mn", "8c", 0.25, 0.25, 0.25], ["V", "4a", 0, 0, 0], ["Ge", "4b", 0.5, 0.5, 0.5]], "relaxed_in": "r²SCAN", "starting_structure": "a calculated one from the Materials Project"}, "values": {"log_moment_slope_with_log_volume": 0.99, "hydrostatic_bulk_modulus_GPa": 109}, "ground_state": {"method": "r²SCAN", "program": "dft", "energy_above_hull_meV_per_atom": 0, "magnetic_order": "ferrimagnetic"}, "notes_on_the_results": {"notes": ["With 2% less and more volume (steps of 0.02 in ln V), and the shape and atoms relaxed, in the same magnetic order, the pressure changes by +2.27 and −2.09 GPa, which is a bulk modulus of 109 GPa.", "The integral of the spin density's size, which is 2.39 μB per atom, changes by −2.02% when squeezed and by +1.95% when stretched, so d ln m/d ln V is 0.99. The net moment changes by −0.033 and +0.026 μB per formula unit."]}, "run_times": {"this_property": ["r²SCAN relaxation in a fixed cell, 3 runs (4 atoms, 16×16×16 k-mesh, spin-polarised, 1 step): 6 to 8 s each on 16 vCPUs (AMD EPYC), summing to 21 s."]}}